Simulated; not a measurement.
{"formula": "V4Ni2Rh3", "space_group": "C2/m", "property": "orbital make-up of the electronic states", "method": {"name": "r²SCAN, with Löwdin's projections of the states", "program": "our DFT code", "known_error": "In our tests on 61 crystals, our DFT code and VASP agreed within 0.05 eV on a centre and 1 point on a share nine times in ten, but another choice of orbitals often changes a share by 10 to 60% of itself, and typically moves a centre by 0.1 eV, or by 0.3 for an early metal's d and 0.7 for a metal's p."}, "notes": ["Our DFT code projects the states on free atoms' orbitals, made orthogonal by Löwdin's method, and our own script averages over energy, so counts and shares are approximate.", "A shell's centre is the mean energy of the middle 80% of its filled states, over all its element's atoms, and its marks are the means around their 10% and 90% points. Its count includes its share of the bonds, so a formally empty shell has one too.", "Energies are from the Fermi level, and states are counted down to −12 eV, or −17 for V 3d. A shell may have gaps between its marks, so its centre is a mean and needn't be a level. Weight in a distant band can pull a mark far out, and the centre too.", "Densities of states are of both spins, and are converged to about 5%, except beside narrow peaks and in dips. Those at the Fermi level are averaged over about 0.1 eV, so beside a steep edge they take in its tail.", "The rest of the states lies in shells that aren't named, such as most elements' outer s, or in no orbital, as between the atoms. Most metals' empty p shells aren't projected on, so their neighbours' counts and shares take in part of that weight.", "The remaining notes are on the crystal's structure and ground state.", "r²SCAN can give a metal moments that are too large, or that the real one lacks, and can choose the wrong order."], "values": {"filled_shells": {"V 3d": {"electrons_per_atom": 3.9, "centre_eV": -2.02, "lower_mark_eV": -4.6, "upper_mark_eV": -0.3}, "Ni 3d": {"electrons_per_atom": 8.8, "centre_eV": -2.14, "lower_mark_eV": -4.0, "upper_mark_eV": -0.9}, "Rh 4d": {"electrons_per_atom": 8.3, "centre_eV": -3.35, "lower_mark_eV": -5.0, "upper_mark_eV": -1.2}}, "states_at_the_fermi_level_per_eV_per_atom": 0.91, "mean_states_per_eV_per_atom_in_ranges_from_the_fermi_level": {"−1.5 to 0 eV": 1.23, "−0.3 to 0 eV": 0.93, "0 to 0.3 eV": 0.87, "0 to 1.5 eV": 1.06}, "shares_at_the_fermi_level_percent": {"V 3d": 58, "Rh 4d": 18, "Ni 3d": 13, "the rest": 11}, "states_at_the_fermi_level_per_eV_per_atom_of_its_element": {"V 3d": 1.18, "Ni 3d": 0.54, "Rh 4d": 0.49}}, "structure": {"cell": {"a": 8.355, "b": 3.744, "c": 7.758, "beta": 108.2}, "sites": [["V", "4i", 0.013, 0, 0.3359], ["V", "4i", 0.3328, 0, 0.1114], ["Ni", "4i", 0.3362, 0, 0.782], ["Rh", "2a", 0, 0, 0], ["Rh", "4i", 0.3309, 0, 0.4345]], "relaxed_in": "r²SCAN", "starting_structure": "a calculated one from the Alexandria database"}, "ground_state": {"method": "r²SCAN", "program": "our DFT code", "energy_above_hull_meV_per_atom": 78, "magnetic_order": "antiferromagnetic"}, "notes_on_the_results": {"notes": ["Within 1.5 eV of the Fermi level the density of states, per eV and atom and averaged over about 0.1 eV, is highest (1.60) at the lower end of that range. Within 1.5 eV of the Fermi level it is lowest (0.86) at +0.15 eV."]}, "run_times": {"this_property": ["Our DFT code, r²SCAN single point with density of states (18 atoms, 250 k-points, 1,458-point k-mesh for the density of states, spin-polarised): 2.8 min on 16 vCPUs (AMD EPYC)."]}}